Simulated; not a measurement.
{"series": "On surfaces of HfO₂ that end in a halide, a metal atom takes 1 H in exchange for the surface's halide", "what_changes": "the face or the site", "about": "These values are gathered from the members' own records, and the series may have further members that aren't given here. A pair of members is compared in the methods that have both. The methods disagree on it if two put it in opposite orders, each by more than any stated margin, and it's otherwise too close to tell if one is within that margin. Signs are counted likewise. A percentage is null where the mean size is within the margin. Agreement between methods doesn't show that they're right.", "quantities": [{"quantity": "the energy to take up the last ligand from its acid, in eV", "methods_and_checks": ["A model of a step in thermal atomic layer etching. Materials and reagents are varied systematically, so this pair needn't be a known or workable etch. Each value is the energy of its equation's right side less the left, so a large positive one is a very unfavourable step. What isn't in square brackets is a gas. Each gas is the one written molecule, though some would condense or form dimers, as those of Al and Ga do strongly. Plane-wave PAW DFT, with no zero-point terms. Learned potentials proposed the structures, r²SCAN+rVV10 converged them, and any other method is a single point on those. RPBE has no dispersion term, so can put a state that dispersion binds, as it does a large adsorbed molecule, far too high. This sort missed our check against the temperatures at which chlorosilanes and TiCl₄ begin to etch fluoride powders, which tests only an order. Over 17 cases, the energy of an atom's whole removal from one flat face in r²SCAN+rVV10 put 28 of 38 like pairs (74%) in the measured order, where the mark was 75% and chance gives 50%. Those cases rest on seven slabs, and no other ligand or sort of surface was tested. With two or more ligands on the atom, one search alone can miss a far lower form. "], "members": [{"member": "amorphous HfO₂ with 6.7 F per nm²", "note": "[surface] + H₂ → [Hf with 1 H] + HF. It starts from a rebuilt surface, 0.21 eV below the prepared one in r²SCAN+rVV10, in which the Hf atom has 5 F and 1 O as neighbours. An O and an F beside that atom have traded sites. With 1 H, 1 H lies under the surface, and no way there was calculated. So that state's energy isn't that of binding on top. The whole face can rebuild to a lower form. Its own record lists a doubt.", "r²SCAN+rVV10": 2.23, "HSE06-D3(BJ)": 1.91, "rev-vdW-DF2": 2.04, "RPBE": 1.73, "ωB97M-V": 2.13}, {"member": "chlorinated monoclinic HfO₂(-111), with 9.2 Cl per nm²", "note": "[surface] + H₂ → [Hf with 1 H] + HCl. It starts from a rebuilt surface, 0.76 eV below the prepared one in r²SCAN+rVV10, in which the Hf atom has already come out onto the surface, 3.2 Å from its site, and has 5 Cl and 1 O as neighbours. Some O and Cl have also changed sites. With 1 H, 1 H lies under the surface, and no way there was calculated. So that state's energy isn't that of binding on top. With 1 H, 2 of the surface's own O have changed site. That state's energy includes this, on which the methods can differ much. With 1 H, the Hf atom has sunk back towards the slab, which undoes part of the rebuilding. Its own record lists a doubt.", "r²SCAN+rVV10": 0.95, "HSE06-D3(BJ)": 0.77, "rev-vdW-DF2": 1.13, "RPBE": 1.84, "ωB97M-V": 0.87}, {"member": "fluorinated monoclinic HfO₂(-111), with 18.3 F per nm²", "note": "[surface] + H₂ → [Hf with 1 H] + HF. It starts from a rebuilt surface, 1.19 eV below the prepared one in r²SCAN+rVV10, in which the Hf atom has already come out onto the surface, 6.3 Å from its site, and has 6 F as neighbours. An O and an F have also traded sites 8 Å from that atom, which gives 0.2 eV of that gain. With 1 H, 1 of the surface's own O has changed site. That state's energy includes this, on which the methods can differ much. With 1 H, the Hf atom has moved 6.5 Å from its place in the rebuilt surface. The whole face can rebuild to a lower form. Its own record lists a doubt.", "r²SCAN+rVV10": 2.15, "HSE06-D3(BJ)": 2.09, "rev-vdW-DF2": 2.31, "RPBE": 3.03, "ωB97M-V": 2.06}], "agreement": {"margin": 0.03, "all methods but RPBE": {"on_each_member's_sign": {"agree": 3, "disagree": 0}, "on_each_pair's_order": {"agree": 2, "disagree": 1}}, "all methods": {"on_each_member's_sign": {"agree": 3, "disagree": 0}, "on_each_pair's_order": {"agree": 1, "disagree": 2}}, "HSE06-D3(BJ) against r²SCAN+rVV10": {"on_each_member's_sign": {"agree": 3, "disagree": 0}, "on_each_pair's_order": {"agree": 2, "disagree": 1}, "mean_difference": -0.187, "mean_absolute_difference_as_percent_of_the_mean_size": 10.5, "mean_absolute_difference_in_changes_between_members_as_percent_of_their_mean_size": 20.3}, "rev-vdW-DF2 against r²SCAN+rVV10": {"on_each_member's_sign": {"agree": 3, "disagree": 0}, "on_each_pair's_order": {"agree": 2, "disagree": 1}, "mean_difference": 0.05, "mean_absolute_difference_as_percent_of_the_mean_size": 9.9, "mean_absolute_difference_in_changes_between_members_as_percent_of_their_mean_size": 28.9}, "ωB97M-V against r²SCAN+rVV10": {"on_each_member's_sign": {"agree": 3, "disagree": 0}, "on_each_pair's_order": {"agree": 3, "disagree": 0}, "mean_difference": -0.09, "mean_absolute_difference_as_percent_of_the_mean_size": 5.1, "mean_absolute_difference_in_changes_between_members_as_percent_of_their_mean_size": 1.6}, "RPBE against r²SCAN+rVV10": {"on_each_member's_sign": {"agree": 3, "disagree": 0}, "on_each_pair's_order": {"agree": 1, "disagree": 2}, "mean_difference": 0.423, "mean_absolute_difference_as_percent_of_the_mean_size": 42.6, "mean_absolute_difference_in_changes_between_members_as_percent_of_their_mean_size": 108.6}}}, {"quantity": "the energy for the atom to leave with its ligands, in eV", "methods_and_checks": ["A model of a step in thermal atomic layer etching. Materials and reagents are varied systematically, so this pair needn't be a known or workable etch. Each value is the energy of its equation's right side less the left, so a large positive one is a very unfavourable step. What isn't in square brackets is a gas. Each gas is the one written molecule, though some would condense or form dimers, as those of Al and Ga do strongly. Plane-wave PAW DFT, with no zero-point terms. Learned potentials proposed the structures, r²SCAN+rVV10 converged them, and any other method is a single point on those. RPBE has no dispersion term, so can put a state that dispersion binds, as it does a large adsorbed molecule, far too high. This sort missed our check against the temperatures at which chlorosilanes and TiCl₄ begin to etch fluoride powders, which tests only an order. Over 17 cases, the energy of an atom's whole removal from one flat face in r²SCAN+rVV10 put 28 of 38 like pairs (74%) in the measured order, where the mark was 75% and chance gives 50%. Those cases rest on seven slabs, and no other ligand or sort of surface was tested. With two or more ligands on the atom, one search alone can miss a far lower form. "], "members": [{"member": "amorphous HfO₂ with 6.7 F per nm²", "note": "[Hf with 1 H] → [vacancy] + HfHF₃. It starts from a rebuilt surface, 0.21 eV below the prepared one in r²SCAN+rVV10, in which the Hf atom has 5 F and 1 O as neighbours. An O and an F beside that atom have traded sites. With 1 H, 1 H lies under the surface, and no way there was calculated. So that state's energy isn't that of binding on top. Around the vacancy, 1 of the surface's own O has changed site. That state's energy includes this, on which the methods can differ much. The whole face can rebuild to a lower form. Its own record lists a doubt.", "r²SCAN+rVV10": 4.46, "HSE06-D3(BJ)": 4.32, "rev-vdW-DF2": 3.67, "RPBE": 2.23, "ωB97M-V": 4.54}, {"member": "chlorinated monoclinic HfO₂(-111), with 9.2 Cl per nm²", "note": "[Hf with 1 H] → [vacancy] + HfHCl₃. It starts from a rebuilt surface, 0.76 eV below the prepared one in r²SCAN+rVV10, in which the Hf atom has already come out onto the surface, 3.2 Å from its site, and has 5 Cl and 1 O as neighbours. Some O and Cl have also changed sites. With 1 H, 1 H lies under the surface, and no way there was calculated. So that state's energy isn't that of binding on top. With 1 H, 2 of the surface's own O have changed site. That state's energy includes this, on which the methods can differ much. With 1 H, the Hf atom has sunk back towards the slab, which undoes part of the rebuilding. Around the vacancy, 1 of the surface's own O has changed site. That state's energy includes this, on which the methods can differ much. Its own record lists a doubt.", "r²SCAN+rVV10": 3.37, "HSE06-D3(BJ)": 3.67, "rev-vdW-DF2": 2.68, "RPBE": 0.01, "ωB97M-V": 3.53}, {"member": "fluorinated monoclinic HfO₂(-111), with 18.3 F per nm²", "note": "[Hf with 1 H] → [vacancy] + HfHF₃. It starts from a rebuilt surface, 1.19 eV below the prepared one in r²SCAN+rVV10, in which the Hf atom has already come out onto the surface, 6.3 Å from its site, and has 6 F as neighbours. An O and an F have also traded sites 8 Å from that atom, which gives 0.2 eV of that gain. With 1 H, 1 of the surface's own O has changed site. That state's energy includes this, on which the methods can differ much. With 1 H, the Hf atom has moved 6.5 Å from its place in the rebuilt surface. The whole face can rebuild to a lower form. Its own record lists a doubt.", "r²SCAN+rVV10": 2.78, "HSE06-D3(BJ)": 2.46, "rev-vdW-DF2": 1.96, "RPBE": -0.02, "ωB97M-V": 2.8}], "agreement": {"margin": 0.03, "all methods but RPBE": {"on_each_member's_sign": {"agree": 3, "disagree": 0}, "on_each_pair's_order": {"agree": 3, "disagree": 0}}, "all methods": {"on_each_member's_sign": {"agree": 1, "disagree": 0, "too_close_to_tell": 2}, "on_each_pair's_order": {"agree": 2, "disagree": 0, "too_close_to_tell": 1}}, "HSE06-D3(BJ) against r²SCAN+rVV10": {"on_each_member's_sign": {"agree": 3, "disagree": 0}, "on_each_pair's_order": {"agree": 3, "disagree": 0}, "mean_difference": -0.0533, "mean_absolute_difference_as_percent_of_the_mean_size": 7.2, "mean_absolute_difference_in_changes_between_members_as_percent_of_their_mean_size": 36.9}, "rev-vdW-DF2 against r²SCAN+rVV10": {"on_each_member's_sign": {"agree": 3, "disagree": 0}, "on_each_pair's_order": {"agree": 3, "disagree": 0}, "mean_difference": -0.767, "mean_absolute_difference_as_percent_of_the_mean_size": 21.7, "mean_absolute_difference_in_changes_between_members_as_percent_of_their_mean_size": 7.7}, "ωB97M-V against r²SCAN+rVV10": {"on_each_member's_sign": {"agree": 3, "disagree": 0}, "on_each_pair's_order": {"agree": 3, "disagree": 0}, "mean_difference": 0.0867, "mean_absolute_difference_as_percent_of_the_mean_size": 2.5, "mean_absolute_difference_in_changes_between_members_as_percent_of_their_mean_size": 8.3}, "RPBE against r²SCAN+rVV10": {"on_each_member's_sign": {"agree": 1, "disagree": 0, "too_close_to_tell": 2}, "on_each_pair's_order": {"agree": 2, "disagree": 0, "too_close_to_tell": 1}, "mean_difference": -2.8, "mean_absolute_difference_as_percent_of_the_mean_size": 79.1, "mean_absolute_difference_in_changes_between_members_as_percent_of_their_mean_size": 67.3}}}, {"quantity": "the energy of the whole removal from this site, in eV", "methods_and_checks": ["A model of a step in thermal atomic layer etching. Materials and reagents are varied systematically, so this pair needn't be a known or workable etch. Each value is the energy of its equation's right side less the left, so a large positive one is a very unfavourable step. What isn't in square brackets is a gas. Each gas is the one written molecule, though some would condense or form dimers, as those of Al and Ga do strongly. Plane-wave PAW DFT, with no zero-point terms. Learned potentials proposed the structures, r²SCAN+rVV10 converged them, and any other method is a single point on those. RPBE has no dispersion term, so can put a state that dispersion binds, as it does a large adsorbed molecule, far too high. This sort missed our check against the temperatures at which chlorosilanes and TiCl₄ begin to etch fluoride powders, which tests only an order. Over 17 cases, the energy of an atom's whole removal from one flat face in r²SCAN+rVV10 put 28 of 38 like pairs (74%) in the measured order, where the mark was 75% and chance gives 50%. Those cases rest on seven slabs, and no other ligand or sort of surface was tested. With two or more ligands on the atom, one search alone can miss a far lower form. "], "members": [{"member": "amorphous HfO₂ with 6.7 F per nm²", "note": "[surface] + H₂ → [vacancy] + HfHF₃ + HF. It starts from a rebuilt surface, 0.21 eV below the prepared one in r²SCAN+rVV10, in which the Hf atom has 5 F and 1 O as neighbours. An O and an F beside that atom have traded sites. Around the vacancy, 1 of the surface's own O has changed site. That state's energy includes this, on which the methods can differ much. The whole face can rebuild to a lower form. Its own record lists a doubt.", "r²SCAN+rVV10": 6.69, "HSE06-D3(BJ)": 6.22, "rev-vdW-DF2": 5.71, "RPBE": 3.96, "ωB97M-V": 6.66}, {"member": "chlorinated monoclinic HfO₂(-111), with 9.2 Cl per nm²", "note": "[surface] + H₂ → [vacancy] + HfHCl₃ + HCl. It starts from a rebuilt surface, 0.76 eV below the prepared one in r²SCAN+rVV10, in which the Hf atom has already come out onto the surface, 3.2 Å from its site, and has 5 Cl and 1 O as neighbours. Some O and Cl have also changed sites. Around the vacancy, 1 of the surface's own O has changed site. That state's energy includes this, on which the methods can differ much. Its own record lists a doubt.", "r²SCAN+rVV10": 4.32, "HSE06-D3(BJ)": 4.44, "rev-vdW-DF2": 3.81, "RPBE": 1.85, "ωB97M-V": 4.4}, {"member": "fluorinated monoclinic HfO₂(-111), with 18.3 F per nm²", "note": "[surface] + H₂ → [vacancy] + HfHF₃ + HF. It starts from a rebuilt surface, 1.19 eV below the prepared one in r²SCAN+rVV10, in which the Hf atom has already come out onto the surface, 6.3 Å from its site, and has 6 F as neighbours. An O and an F have also traded sites 8 Å from that atom, which gives 0.2 eV of that gain. The whole face can rebuild to a lower form. Its own record lists a doubt.", "r²SCAN+rVV10": 4.94, "HSE06-D3(BJ)": 4.54, "rev-vdW-DF2": 4.27, "RPBE": 3.01, "ωB97M-V": 4.87}], "agreement": {"margin": 0.03, "all methods but RPBE": {"on_each_member's_sign": {"agree": 3, "disagree": 0}, "on_each_pair's_order": {"agree": 3, "disagree": 0}}, "all methods": {"on_each_member's_sign": {"agree": 3, "disagree": 0}, "on_each_pair's_order": {"agree": 3, "disagree": 0}}, "HSE06-D3(BJ) against r²SCAN+rVV10": {"on_each_member's_sign": {"agree": 3, "disagree": 0}, "on_each_pair's_order": {"agree": 3, "disagree": 0}, "mean_difference": -0.25, "mean_absolute_difference_as_percent_of_the_mean_size": 6.2, "mean_absolute_difference_in_changes_between_members_as_percent_of_their_mean_size": 24.9}, "rev-vdW-DF2 against r²SCAN+rVV10": {"on_each_member's_sign": {"agree": 3, "disagree": 0}, "on_each_pair's_order": {"agree": 3, "disagree": 0}, "mean_difference": -0.72, "mean_absolute_difference_as_percent_of_the_mean_size": 13.5, "mean_absolute_difference_in_changes_between_members_as_percent_of_their_mean_size": 19.8}, "ωB97M-V against r²SCAN+rVV10": {"on_each_member's_sign": {"agree": 3, "disagree": 0}, "on_each_pair's_order": {"agree": 3, "disagree": 0}, "mean_difference": -0.00667, "mean_absolute_difference_as_percent_of_the_mean_size": 1.1, "mean_absolute_difference_in_changes_between_members_as_percent_of_their_mean_size": 6.3}, "RPBE against r²SCAN+rVV10": {"on_each_member's_sign": {"agree": 3, "disagree": 0}, "on_each_pair's_order": {"agree": 3, "disagree": 0}, "mean_difference": -2.38, "mean_absolute_difference_as_percent_of_the_mean_size": 44.7, "mean_absolute_difference_in_changes_between_members_as_percent_of_their_mean_size": 33.8}}}, {"quantity": "the energy to take up the last ligand from another reagent, in eV", "methods_and_checks": ["A model of a step in thermal atomic layer etching. Materials and reagents are varied systematically, so this pair needn't be a known or workable etch. Each value is the energy of its equation's right side less the left, so a large positive one is a very unfavourable step. What isn't in square brackets is a gas. Each gas is the one written molecule, though some would condense or form dimers, as those of Al and Ga do strongly. Plane-wave PAW DFT, with no zero-point terms. Learned potentials proposed the structures, r²SCAN+rVV10 converged them, and any other method is a single point on those. RPBE has no dispersion term, so can put a state that dispersion binds, as it does a large adsorbed molecule, far too high. This sort missed our check against the temperatures at which chlorosilanes and TiCl₄ begin to etch fluoride powders, which tests only an order. Over 17 cases, the energy of an atom's whole removal from one flat face in r²SCAN+rVV10 put 28 of 38 like pairs (74%) in the measured order, where the mark was 75% and chance gives 50%. Those cases rest on seven slabs, and no other ligand or sort of surface was tested. With two or more ligands on the atom, one search alone can miss a far lower form. "], "members": [{"member": "amorphous HfO₂ with 6.7 F per nm²", "note": "[surface] + SiH₄ → [Hf with 1 H] + SiH₃F. It starts from a rebuilt surface, 0.21 eV below the prepared one in r²SCAN+rVV10, in which the Hf atom has 5 F and 1 O as neighbours. An O and an F beside that atom have traded sites. With 1 H, 1 H lies under the surface, and no way there was calculated. So that state's energy isn't that of binding on top. The whole face can rebuild to a lower form. Its own record lists a doubt.", "r²SCAN+rVV10": 1.07, "HSE06-D3(BJ)": 0.91, "rev-vdW-DF2": 0.94, "RPBE": 0.76, "ωB97M-V": 1.02}, {"member": "fluorinated monoclinic HfO₂(-111), with 18.3 F per nm²", "note": "[surface] + SiH₄ → [Hf with 1 H] + SiH₃F. It starts from a rebuilt surface, 1.19 eV below the prepared one in r²SCAN+rVV10, in which the Hf atom has already come out onto the surface, 6.3 Å from its site, and has 6 F as neighbours. An O and an F have also traded sites 8 Å from that atom, which gives 0.2 eV of that gain. With 1 H, 1 of the surface's own O has changed site. That state's energy includes this, on which the methods can differ much. With 1 H, the Hf atom has moved 6.5 Å from its place in the rebuilt surface. The whole face can rebuild to a lower form. Its own record lists a doubt.", "r²SCAN+rVV10": 1.0, "HSE06-D3(BJ)": 1.09, "rev-vdW-DF2": 1.21, "RPBE": 2.06, "ωB97M-V": 0.96}], "agreement": {"margin": 0.03, "all methods but RPBE": {"on_each_member's_sign": {"agree": 2, "disagree": 0}, "on_each_pair's_order": {"agree": 0, "disagree": 1}}, "all methods": {"on_each_member's_sign": {"agree": 2, "disagree": 0}, "on_each_pair's_order": {"agree": 0, "disagree": 1}}, "HSE06-D3(BJ) against r²SCAN+rVV10": {"on_each_member's_sign": {"agree": 2, "disagree": 0}, "on_each_pair's_order": {"agree": 0, "disagree": 1}, "mean_difference": -0.035, "mean_absolute_difference_as_percent_of_the_mean_size": 12.1, "mean_absolute_difference_in_changes_between_members_as_percent_of_their_mean_size": 357.1}, "rev-vdW-DF2 against r²SCAN+rVV10": {"on_each_member's_sign": {"agree": 2, "disagree": 0}, "on_each_pair's_order": {"agree": 0, "disagree": 1}, "mean_difference": 0.04, "mean_absolute_difference_as_percent_of_the_mean_size": 16.4, "mean_absolute_difference_in_changes_between_members_as_percent_of_their_mean_size": 485.7}, "ωB97M-V against r²SCAN+rVV10": {"on_each_member's_sign": {"agree": 2, "disagree": 0}, "on_each_pair's_order": {"agree": 1, "disagree": 0}, "mean_difference": -0.045, "mean_absolute_difference_as_percent_of_the_mean_size": 4.3, "mean_absolute_difference_in_changes_between_members_as_percent_of_their_mean_size": 14.3}, "RPBE against r²SCAN+rVV10": {"on_each_member's_sign": {"agree": 2, "disagree": 0}, "on_each_pair's_order": {"agree": 0, "disagree": 1}, "mean_difference": 0.375, "mean_absolute_difference_as_percent_of_the_mean_size": 66.2, "mean_absolute_difference_in_changes_between_members_as_percent_of_their_mean_size": 1957.1}}}, {"quantity": "the energy of the whole removal from this site by that reagent, in eV", "methods_and_checks": ["A model of a step in thermal atomic layer etching. Materials and reagents are varied systematically, so this pair needn't be a known or workable etch. Each value is the energy of its equation's right side less the left, so a large positive one is a very unfavourable step. What isn't in square brackets is a gas. Each gas is the one written molecule, though some would condense or form dimers, as those of Al and Ga do strongly. Plane-wave PAW DFT, with no zero-point terms. Learned potentials proposed the structures, r²SCAN+rVV10 converged them, and any other method is a single point on those. RPBE has no dispersion term, so can put a state that dispersion binds, as it does a large adsorbed molecule, far too high. This sort missed our check against the temperatures at which chlorosilanes and TiCl₄ begin to etch fluoride powders, which tests only an order. Over 17 cases, the energy of an atom's whole removal from one flat face in r²SCAN+rVV10 put 28 of 38 like pairs (74%) in the measured order, where the mark was 75% and chance gives 50%. Those cases rest on seven slabs, and no other ligand or sort of surface was tested. With two or more ligands on the atom, one search alone can miss a far lower form. "], "members": [{"member": "amorphous HfO₂ with 6.7 F per nm²", "note": "[surface] + SiH₄ → [vacancy] + HfHF₃ + SiH₃F. It starts from a rebuilt surface, 0.21 eV below the prepared one in r²SCAN+rVV10, in which the Hf atom has 5 F and 1 O as neighbours. An O and an F beside that atom have traded sites. Around the vacancy, 1 of the surface's own O has changed site. That state's energy includes this, on which the methods can differ much. The whole face can rebuild to a lower form. Its own record lists a doubt.", "r²SCAN+rVV10": 5.53, "HSE06-D3(BJ)": 5.22, "rev-vdW-DF2": 4.61, "RPBE": 2.98, "ωB97M-V": 5.56}, {"member": "fluorinated monoclinic HfO₂(-111), with 18.3 F per nm²", "note": "[surface] + SiH₄ → [vacancy] + HfHF₃ + SiH₃F. It starts from a rebuilt surface, 1.19 eV below the prepared one in r²SCAN+rVV10, in which the Hf atom has already come out onto the surface, 6.3 Å from its site, and has 6 F as neighbours. An O and an F have also traded sites 8 Å from that atom, which gives 0.2 eV of that gain. The whole face can rebuild to a lower form. Its own record lists a doubt.", "r²SCAN+rVV10": 3.78, "HSE06-D3(BJ)": 3.54, "rev-vdW-DF2": 3.17, "RPBE": 2.04, "ωB97M-V": 3.76}], "agreement": {"margin": 0.03, "all methods but RPBE": {"on_each_member's_sign": {"agree": 2, "disagree": 0}, "on_each_pair's_order": {"agree": 1, "disagree": 0}}, "all methods": {"on_each_member's_sign": {"agree": 2, "disagree": 0}, "on_each_pair's_order": {"agree": 1, "disagree": 0}}, "HSE06-D3(BJ) against r²SCAN+rVV10": {"on_each_member's_sign": {"agree": 2, "disagree": 0}, "on_each_pair's_order": {"agree": 1, "disagree": 0}, "mean_difference": -0.275, "mean_absolute_difference_as_percent_of_the_mean_size": 5.9, "mean_absolute_difference_in_changes_between_members_as_percent_of_their_mean_size": 4.0}, "rev-vdW-DF2 against r²SCAN+rVV10": {"on_each_member's_sign": {"agree": 2, "disagree": 0}, "on_each_pair's_order": {"agree": 1, "disagree": 0}, "mean_difference": -0.765, "mean_absolute_difference_as_percent_of_the_mean_size": 16.4, "mean_absolute_difference_in_changes_between_members_as_percent_of_their_mean_size": 17.7}, "ωB97M-V against r²SCAN+rVV10": {"on_each_member's_sign": {"agree": 2, "disagree": 0}, "on_each_pair's_order": {"agree": 1, "disagree": 0}, "mean_difference": 0.005, "mean_absolute_difference_as_percent_of_the_mean_size": 0.5, "mean_absolute_difference_in_changes_between_members_as_percent_of_their_mean_size": 2.9}, "RPBE against r²SCAN+rVV10": {"on_each_member's_sign": {"agree": 2, "disagree": 0}, "on_each_pair's_order": {"agree": 1, "disagree": 0}, "mean_difference": -2.15, "mean_absolute_difference_as_percent_of_the_mean_size": 46.1, "mean_absolute_difference_in_changes_between_members_as_percent_of_their_mean_size": 46.3}}}]}